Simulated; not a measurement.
{"formula": "SrMg6Sn2", "space_group": "P4/mmm", "property": "optical response and colour of a metal", "method": {"name": "r²SCAN", "program": "dft", "known_error": "In our tests on 21 metals, its reflectance near 633 nm missed the measured one by 4 percentage points in the median, but by 19 to 28 in copper, TiN and AuAl₂, and in an earlier test by 38 in VN."}, "notes": ["The spectrum is that of independent particles, without local fields or spin–orbit coupling. The free electrons' damping isn't calculated, but taken as 0.1 eV. The transitions between bands are smeared by 0.1 eV, and their lifetimes, which would smooth peaks and dips, are left out.", "A reflectance is a flat surface's at normal incidence, and the colour is that of its mirror reflection in daylight. They and ε are means over polarisations. The film is free-standing and has that mean ε, and the sunlight is AM1.5G. The sphere is far smaller than the wavelength, and a value for a range is a mean over photon energy.", "The lowest plasmon is taken as the first energy at which ε₁ rises through zero with an ε₂ under 2, or under 5 if that zero is sharp. The strongest peak of energy loss can lie far higher. Over 8 eV ε₁ often grazes zero, so the plasmon can be many eV wide, and another zero could have counted. Its energy hasn't been tested against measurement."], "structure": {"cell": {"a": 4.643, "c": 10.774}, "sites": [["Sr", "1a", 0, 0, 0], ["Mg", "1b", 0, 0, 0.5], ["Mg", "1d", 0.5, 0.5, 0.5], ["Mg", "4i", 0, 0.5, 0.2982], ["Sn", "2h", 0.5, 0.5, 0.1372]], "relaxed_in": "r²SCAN", "starting_structure": "a calculated one from the Alexandria database"}, "values": {"unscreened_plasma_energy_of_free_electrons_eV": 4.75, "least_unscreened_plasma_energy_over_polarisations_eV": 4.59, "polarisation_of_plasmon_and_onset": "none, as they are those of the mean ε", "lowest_plasmon_eV": 11.58, "interband_onset_eV": null, "reflectance_percent": {"450 nm": 67, "550 nm": 70, "633 nm": 69, "650 nm": 70}, "permittivity_at_633_nm": {"ε1": -14, "ε2": 28}, "interband_ε2": {"0.5 eV": 27, "0.75 eV": 30, "1 eV": 43, "1.25 eV": 33, "1.5 eV": 30, "2 eV": 26, "3 eV": 10, "5 eV": 2.5}, "plasmonic_quality_−ε1/ε2_at_633_nm": 0.52, "colour_CIELAB": {"L*": 87, "a*": -1, "b*": 2, "C*": 3}, "sunlight_absorbed_by_an_opaque_piece_percent": 34, "daylight_through_a_10_nm_film_percent": 18, "width_of_hyperbolic_range_eV": 0.0, "absorption_of_a_small_sphere_in_water_um2_per_um3": {"400 to 700 nm": 13, "700 to 1350 nm": 4.1}, "mean_interband_ε2_from_800_to_2500_nm": 33}, "ground_state": {"method": "r²SCAN", "program": "dft", "energy_above_hull_meV_per_atom": 49, "magnetic_order": "none"}, "notes_on_the_results": {"notes": ["The free electrons' plasma energy is 4.75 eV (4.6 across c and 5.1 along c). The mean ε₁ first rises through zero at 0.79 eV, but with an ε₂ of 38 that is too damped to count as a plasmon. The lowest zero that is sharp, or has little loss, is the plasmon at 11.58 eV.", "Up to 8 eV, the mean ε₂ of the transitions between bands has local peaks of 44 at 1.0 eV and 38 at 1.7 eV. It is already over 1 at 0.3 eV, the lowest energy that is looked at, so no onset is given. A clear window, in which it stays under 1 just above the plasmon, is looked for only where the plasmon lies under 5 eV.", "At 633 nm, depending on the polarisation, it reflects 67% across c and 74% along c, a contrast of 7 points.", "The absorption of a small sphere of it in water has no strong, clear peak between 0.5 and 5 eV, but rises to 223 μm² per μm³ by 5 eV. The sphere's plasmon needs ε₁ near −3.5 and a small ε₂.", "From 0.97 eV to 1.76 eV, ε₁ is negative for one polarisation and positive for another, and that is the widest of several such stretches. But to count as hyperbolic it has to be larger in size than ε₂ in both, and no such range is 0.05 eV wide. Within that stretch it comes nearest at 1.60 eV, where ε is 12 + 28i across c and −22 + 42i along c."]}, "run_times": {"this_property": ["r²SCAN single point with independent-particle optics (9 atoms, 256 k-points, 128-point k-mesh for the optics, 121 bands, k·p interpolation between the k-points): 84 s on 4 vCPUs (AMD EPYC)."]}}